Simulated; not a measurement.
{"formula": "Ni2GeSi", "space_group": "P2_1/m", "property": "thermal expansion", "method": {"name": "the quasi-harmonic approximation to first order (Grüneisen's relation), by finite displacements in r²SCAN", "program": "The DFT code for the forces and stresses, with our own scripts for the phonons and their sums", "known_error": "In our test of r²SCAN on 24 metals, mostly elements, which left out unsettled results, the mean coefficient near 300 K was typically 10% from the measured one, and nine in ten were within 27%."}, "notes": ["Wavevectors q are in the reciprocal axes of the conventional cell."], "values": {"mean_linear_expansion_at_300_K_1e-6_per_K": null}, "structure": {"cell": {"a": 5.214, "b": 3.381, "c": 5.72, "beta": 90.08}, "sites": [["Ni", "2e", 0.001, 0.25, 0.2977], ["Ni", "2e", 0.5109, 0.25, 0.1806], ["Ge", "2e", 0.6874, 0.25, 0.588], ["Si", "2e", 0.1834, 0.25, 0.9211]], "relaxed_in": "r²SCAN", "starting_structure": "an ordered model of a disordered alloy, made by putting other elements into a structure from the Materials Project or the Crystallography Open Database and relaxing it with the learned potential PET-OMat"}, "ground_state": {"method": "r²SCAN", "program": "dft", "energy_above_hull_meV_per_atom": 33, "magnetic_order": "none"}, "notes_on_the_results": {"notes": ["The expansion isn't settled, since its modes vary too much over the zone: a set of wavevectors and a finer one give mean linear coefficients of 10.8 and 10.8 × 10⁻⁶/K, and differ by up to 3.3 in one direction. The numbers that follow may be far off, and aren't counted as results. The phonons are frozen waves at 6 special wavevectors, in supercells of up to 32 atoms, with the crystal pulled and pushed by up to 0.8%. As a check, a set that samples the zone more coarsely (one special wavevector, in a supercell of 32 atoms) gives a mean coefficient of 10.8 × 10⁻⁶/K and a mean Grüneisen parameter of 1.71. In one direction the two sets' coefficients differ by up to 3.3 × 10⁻⁶/K. Both sets were chosen by the learned potentials PET-OMAD and PET-MAD, which give 11.4 and 11.7 × 10⁻⁶/K for the mean coefficient, on structures that the potentials relaxed and DFT didn't.", "At 300 K the mean linear coefficient is 10.8 × 10⁻⁶/K: 12.5 along a, 2.6 along b and 17.4 along c. The mean coefficient is 5.7 at 100 K, 9.6 at 200 K, 11.4 at 400 K, 11.6 at 500 K, 11.9 at 700 K and 12.1 at 1000 K, and averages 11.8 from 300 to 1000 K. By 1300 K its length in one direction has changed by over 1.7%, beyond which this first-order theory isn't trusted. At face value, and if the crystal stays solid, it gives 12.3 at 1300 K. The modes and the stiffness are kept as at 0 K, so above 300 K a real crystal's coefficient usually rises further than these do.", "At 300 K the coefficient is the mean Grüneisen parameter, 1.71, times the heat capacity, 2.97 J/(K cm³), over three times the bulk modulus, 156.0 GPa by Reuss's bound, all at the volume that zero-point motion gives at 0 K. The first two multiply to the thermal pressure coefficient, by which the pressure rises at fixed volume: 5.07 MPa/K. The full quasi-harmonic approximation, which lets the crystal soften as it swells, gives 11.4 × 10⁻⁶/K, which is no surer. Here the full approximation takes each frequency as a straight line in the strain. In our test on seven cubic crystals, a fifth to a third of its rise over the first-order value came from that simplification.", "The lowest third of the modes, at 129 cm⁻¹ on average and with 54% of their kinetic energy on Ni, have a Grüneisen parameter of 1.49, and add 3.3 × 10⁻⁶/K to the mean coefficient. For the middle third (212 cm⁻¹, 68% on Ni) those are 1.91 and 4.1, and for the highest (319 cm⁻¹, 60% on Si) 1.73 and 3.3. In the coarser set of wavevectors the parameters differ from these by up to 0.03, and the frequencies by up to 1%. The electrons add 0.1 × 10⁻⁶/K to the mean coefficient. No mode at these wavevectors has a negative Grüneisen parameter.", "In so low a symmetry the expansion's principal directions needn't be the cell's axes. The three principal coefficients are 2.6, 12.4 and 17.5 × 10⁻⁶/K at 300 K. The lowest lies at 90° to a, 0° to b and 90° to c, and the highest at 83° to a, 90° to b and 7° to c. At that rate β changes by −0.07° for each 1000 K.", "Zero-point motion changes the static crystal's volume by +0.57%, and warming to 300 K by a further +0.62%, which makes 12.76 Å³ per atom. That takes the bulk modulus from the static crystal's 159.8 GPa to 152.0. The heat capacity at 300 K is 22.7 J/(K·mol of atoms) at constant volume, and 23.1 at constant pressure. Of each, 0.2 is the electrons'.", "The calculated modes' frequencies follow, in cm⁻¹ at the volume of 0 K, with each one's Grüneisen parameter under an even pressure in brackets. At q = (0, 0, 1/4), which stands for 12.5% of the zone: 49 (2.00), 59 (1.41), 76 (2.17), 115 (1.62), 145 (1.65), 155 (1.75), 163 (2.29), 176 (2.61), 179 (1.71), 187 (1.55), 203 (1.88), 209 (2.05), 215 (1.74), 227 (2.21), 233 (1.77), 249 (1.94), 263 (1.65), 277 (1.89), 290 (1.72), 312 (1.66), 315 (1.90), 319 (2.02), 383 (1.33), 391 (1.35). At q = (1/2, 0, −1/4), which stands for 12.5% of the zone: 99 (1.48), 106 (1.66), 112 (1.78), 120 (2.01), 136 (1.25), 145 (1.28), 147 (2.24), 152 (1.92), 180 (2.03), 183 (1.87), 203 (1.97), 211 (1.79), 221 (2.22), 227 (2.03), 232 (1.87), 233 (2.35), 261 (1.86), 271 (1.98), 294 (1.61), 306 (1.70), 307 (1.99), 321 (1.94), 376 (1.34), 390 (1.35). At q = (0, 1/4, 1/4), which stands for 25.0% of the zone: 72 (0.45), 102 (1.38), 112 (1.41), 138 (1.83), 144 (1.92), 146 (1.67), 149 (1.44), 177 (1.74), 183 (2.07), 191 (1.74), 194 (1.69), 205 (1.69), 213 (1.73), 227 (1.92), 236 (1.90), 257 (2.08), 261 (1.76), 272 (1.89), 281 (1.79), 300 (1.86), 337 (1.73), 343 (1.88), 377 (1.38), 384 (1.34). At q = (1/2, 1/4, −1/4), which stands for 25.0% of the zone: 89 (1.21), 97 (0.87), 110 (1.22), 125 (1.56), 136 (1.23), 140 (1.83), 153 (1.56), 161 (1.42), 190 (1.71), 198 (2.13), 204 (2.05), 208 (1.88), 211 (1.83), 214 (2.11), 237 (1.97), 242 (2.09), 259 (1.92), 265 (1.94), 288 (1.78), 292 (1.84), 336 (1.78), 346 (1.83), 374 (1.37), 383 (1.37). At q = (0, 1/2, 1/4), which stands for 12.5% of the zone: 2 × 108 (1.49), 2 × 128 (1.18), 2 × 153 (1.20), 2 × 173 (1.73), 2 × 186 (1.85), 2 × 201 (1.73), 2 × 220 (1.95), 2 × 251 (1.98), 2 × 261 (1.74), 2 × 290 (1.93), 2 × 357 (1.76), 2 × 374 (1.40). At q = (1/2, 1/2, −1/4), which stands for 12.5% of the zone: 2 × 106 (0.92), 2 × 118 (1.10), 2 × 151 (1.30), 2 × 167 (1.53), 2 × 182 (1.80), 2 × 197 (1.81), 2 × 206 (1.86), 2 × 248 (2.00), 2 × 257 (2.04), 2 × 288 (1.92), 2 × 357 (1.81), 2 × 373 (1.40).", "In DFT the crystal has no imaginary mode at the wavevectors that were calculated for these numbers, near the volume that zero-point motion gives it. The electrons are smeared by 0.25 eV, which can hide an instability that comes from states near the Fermi level. The crystal is stable throughout the zone in the learned potentials PET-OMAD, PET-MAD and PET-OMat, on structures that the potentials relaxed and DFT didn't. In a metal the axes are much less sure than their mean. Left out are defects, melting and other changes of phase, and any anharmonicity beyond the modes' shift with strain.", "A separate calculation of its harmonic spectrum, by frozen waves, found no imaginary mode at its own wavevectors."]}, "run_times": {"this_property": ["The learned potential PET-OMAD, relaxation, and quasi-harmonic phonons in supercells (8-atom unit cell): 84 s on 4 vCPUs (Intel Xeon).", "The learned potential PET-MAD, relaxation, and quasi-harmonic phonons in supercells (8-atom unit cell): 2.2 min on 4 vCPUs (Intel Xeon).", "The learned potential PET-OMat, relaxation, and quasi-harmonic phonons in supercells (8-atom unit cell): 85 s on 4 vCPUs (Intel Xeon).", "r²SCAN single point, 560 runs: from 10 s (8 atoms, 840 k-points) to 1.8 min (32 atoms, 90 k-points) on 16 vCPUs, summing to 7.5 h.", "Together these used 121 vCPU-hours."]}}